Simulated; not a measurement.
{"series": "On the fivefold site of the (01-12) face of a trifluoride of corner-sharing octahedra, Zn(CH₃)₂ hands one CH₃ to a metal atom, and leaves with one of the surface's halogen atoms", "what_changes": "the compound", "about": "These values are gathered from the members' own records, and the series may have further members that aren't given here. A pair of members is compared in the methods that have both. The methods disagree on it if two put it in opposite orders, each by more than any stated margin, and it's otherwise too close to tell if one is within that margin. Signs are counted likewise. A percentage is null where the mean size is within the margin. Agreement between methods doesn't show that they're right.", "quantities": [{"quantity": "the largest rise on the whole way from the reactants to the products, any desorption included, in eV", "methods_and_checks": ["A model of a step in thermal atomic layer etching. Materials and reagents are varied systematically, so this pair needn't be a known or workable etch. A star marks what is bound to the surface. Each gas is the one written molecule, though some would condense or form dimers, as those of Al and Ga do strongly. Plane-wave PAW DFT on slabs in the DFT code, with no zero-point terms. A learned potential proposed the structures, r²SCAN+rVV10 converged them, and any other method is a single point on those. This sort missed our check against the temperatures at which chlorosilanes begin to exchange Cl for F on fluoride powders, which tests only an order. Over 14 cases, the path's highest point over the free reagent in r²SCAN+rVV10 put 16 of 22 like pairs (73%) in the measured order, where the mark was 75% and chance gives 50%. No other reagent or sort of surface was tested. Si(CH₃)₄, which doesn't react, lay above SiCl₄ on 5 of the 5 fluorides that have both values, where the mark was 5 of 6. No single step's measured barrier was found. RPBE has no dispersion term, so can put a state that dispersion binds, as it does a large adsorbed molecule, far too high. The methods' agreement is therefore also counted without it. A search with twice the effort and another seed led DFT to a highest saddle or a product over 0.1 eV lower in 8 of 28 repeated cases (by up to 1.19 eV), and to another sort of outcome in 3. On bare oxides alone, it found a lower one in 4 of 7. "], "members": [{"member": "AlF₃", "note": "F* + Zn(CH₃)₂ → CH₃* + ZnF(CH₃). Zn goes to a terminal F that isn't bonded to that Al atom. No saddle was found on its path.", "r²SCAN+rVV10": 2.87, "HSE06-D3(BJ)": 2.75, "rev-vdW-DF2": 2.45, "RPBE": 1.82, "ωB97M-V": 2.75}, {"member": "GaF₃", "note": "F* + Zn(CH₃)₂ → CH₃* + ZnF(CH₃). Zn goes to a terminal F that isn't bonded to that Ga atom. Another pose relaxed to a reacted state, so there may be an easier way. The Zn–F bond is already made at the path's start, and its forming may have a barrier. In r²SCAN+rVV10 this path's own products lie 2.0 eV above the saddle. In r²SCAN+rVV10 it is the leaving molecule's desorption (with any later settling of the surface), after the exchange, from the most strongly bound state that a separate search found, into which no path was calculated. Along the path alone it's 2.20 eV. Its own record lists a doubt.", "r²SCAN+rVV10": 2.46, "HSE06-D3(BJ)": 2.23, "rev-vdW-DF2": 1.97, "RPBE": 1.19, "ωB97M-V": 2.37}], "agreement": {"margin": 0.03, "all methods but RPBE": {"on_each_member's_sign": {"agree": 2, "disagree": 0}, "on_each_pair's_order": {"agree": 1, "disagree": 0}}, "all methods": {"on_each_member's_sign": {"agree": 2, "disagree": 0}, "on_each_pair's_order": {"agree": 1, "disagree": 0}}, "HSE06-D3(BJ) against r²SCAN+rVV10": {"on_each_member's_sign": {"agree": 2, "disagree": 0}, "on_each_pair's_order": {"agree": 1, "disagree": 0}, "mean_difference": -0.175, "mean_absolute_difference_as_percent_of_the_mean_size": 6.6, "mean_absolute_difference_in_changes_between_members_as_percent_of_their_mean_size": 26.8}, "rev-vdW-DF2 against r²SCAN+rVV10": {"on_each_member's_sign": {"agree": 2, "disagree": 0}, "on_each_pair's_order": {"agree": 1, "disagree": 0}, "mean_difference": -0.455, "mean_absolute_difference_as_percent_of_the_mean_size": 17.1, "mean_absolute_difference_in_changes_between_members_as_percent_of_their_mean_size": 17.1}, "ωB97M-V against r²SCAN+rVV10": {"on_each_member's_sign": {"agree": 2, "disagree": 0}, "on_each_pair's_order": {"agree": 1, "disagree": 0}, "mean_difference": -0.105, "mean_absolute_difference_as_percent_of_the_mean_size": 3.9, "mean_absolute_difference_in_changes_between_members_as_percent_of_their_mean_size": 7.3}, "RPBE against r²SCAN+rVV10": {"on_each_member's_sign": {"agree": 2, "disagree": 0}, "on_each_pair's_order": {"agree": 1, "disagree": 0}, "mean_difference": -1.16, "mean_absolute_difference_as_percent_of_the_mean_size": 43.5, "mean_absolute_difference_in_changes_between_members_as_percent_of_their_mean_size": 53.7}}}, {"quantity": "the reaction energy, in eV", "methods_and_checks": ["A model of a step in thermal atomic layer etching. Materials and reagents are varied systematically, so this pair needn't be a known or workable etch. A star marks what is bound to the surface. Each gas is the one written molecule, though some would condense or form dimers, as those of Al and Ga do strongly. Plane-wave PAW DFT on slabs in the DFT code, with no zero-point terms. A learned potential proposed the structures, r²SCAN+rVV10 converged them, and any other method is a single point on those. This sort missed our check against the temperatures at which chlorosilanes begin to exchange Cl for F on fluoride powders, which tests only an order. Over 14 cases, the path's highest point over the free reagent in r²SCAN+rVV10 put 16 of 22 like pairs (73%) in the measured order, where the mark was 75% and chance gives 50%. No other reagent or sort of surface was tested. Si(CH₃)₄, which doesn't react, lay above SiCl₄ on 5 of the 5 fluorides that have both values, where the mark was 5 of 6. No single step's measured barrier was found. RPBE has no dispersion term, so can put a state that dispersion binds, as it does a large adsorbed molecule, far too high. The methods' agreement is therefore also counted without it. A search with twice the effort and another seed led DFT to a highest saddle or a product over 0.1 eV lower in 8 of 28 repeated cases (by up to 1.19 eV), and to another sort of outcome in 3. On bare oxides alone, it found a lower one in 4 of 7. "], "members": [{"member": "AlF₃", "note": "F* + Zn(CH₃)₂ → CH₃* + ZnF(CH₃).", "r²SCAN+rVV10": 1.71, "HSE06-D3(BJ)": 1.69, "rev-vdW-DF2": 1.59, "RPBE": 1.72, "ωB97M-V": 1.67}, {"member": "GaF₃", "note": "F* + Zn(CH₃)₂ → CH₃* + ZnF(CH₃). Its own record lists a doubt.", "r²SCAN+rVV10": 0.44, "HSE06-D3(BJ)": 0.43, "rev-vdW-DF2": 0.27, "RPBE": 0.46, "ωB97M-V": 0.41}], "agreement": {"margin": 0.03, "all methods but RPBE": {"on_each_member's_sign": {"agree": 2, "disagree": 0}, "on_each_pair's_order": {"agree": 1, "disagree": 0}}, "all methods": {"on_each_member's_sign": {"agree": 2, "disagree": 0}, "on_each_pair's_order": {"agree": 1, "disagree": 0}}, "HSE06-D3(BJ) against r²SCAN+rVV10": {"on_each_member's_sign": {"agree": 2, "disagree": 0}, "on_each_pair's_order": {"agree": 1, "disagree": 0}, "mean_difference": -0.015, "mean_absolute_difference_as_percent_of_the_mean_size": 1.4, "mean_absolute_difference_in_changes_between_members_as_percent_of_their_mean_size": 0.8}, "rev-vdW-DF2 against r²SCAN+rVV10": {"on_each_member's_sign": {"agree": 2, "disagree": 0}, "on_each_pair's_order": {"agree": 1, "disagree": 0}, "mean_difference": -0.145, "mean_absolute_difference_as_percent_of_the_mean_size": 13.5, "mean_absolute_difference_in_changes_between_members_as_percent_of_their_mean_size": 3.9}, "ωB97M-V against r²SCAN+rVV10": {"on_each_member's_sign": {"agree": 2, "disagree": 0}, "on_each_pair's_order": {"agree": 1, "disagree": 0}, "mean_difference": -0.035, "mean_absolute_difference_as_percent_of_the_mean_size": 3.3, "mean_absolute_difference_in_changes_between_members_as_percent_of_their_mean_size": 0.8}, "RPBE against r²SCAN+rVV10": {"on_each_member's_sign": {"agree": 2, "disagree": 0}, "on_each_pair's_order": {"agree": 1, "disagree": 0}, "mean_difference": 0.015, "mean_absolute_difference_as_percent_of_the_mean_size": 1.4, "mean_absolute_difference_in_changes_between_members_as_percent_of_their_mean_size": 0.8}}}]}